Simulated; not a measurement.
{"formula": "Na2PdH2", "space_group": "I4/mmm", "property": "relaxed structure and formation energy", "method": {"name": "r²SCAN", "program": "dft", "known_error": "On compounds other than oxides and halides in our tests, it missed measured formation enthalpies by 0.06 eV per atom and volumes by 1.6% on average. Its competing phases and elements may have used any of our builds. Put on one zero, their energies agreed within 0.13 meV per atom in nine of ten, but about one magnetic run in fifty ended in another state."}, "notes": ["A learned potential took the relaxation's first steps, and DFT finished it. No distortion of lower symmetry was looked for, except any that an order of spins or orbitals brings, so the crystal may be unstable against one.", "The hull is built from a list of measured and predicted phases of these elements, in the same method. Most of those were relaxed by a learned potential and then loosely by DFT, which in a few left the potential's cell as it was.", "In our tests the cohesive energies of 22 transition metals missed by 0.4 eV per atom on average, and a compound carries its elements' errors in proportion.", "The states at the Fermi level are averaged over about 0.1 eV.", "The formation energy leaves out zero-point energy, which matters with so much hydrogen.", "The formation energy is relative to bcc Na, fcc Pd (ferromagnetic in r²SCAN, unlike the real metal; the moments lower that metal by about 10 meV per Pd atom) and H₂ molecules.", "Our list of phases has no other structure of this formula, so none was compared."], "values": {"formation_energy_eV_per_atom": -0.32, "energy_above_hull_meV_per_atom": 0, "cohesive_energy_eV_per_atom": 2.51, "band_gap_eV": 0.0, "states_at_fermi_level_per_eV_per_atom": 0.07, "unenhanced_sommerfeld_coefficient_mJ_per_K2_per_mol_of_atoms": 0.16, "density_g_per_cm3": 3.64, "volume_Å3_per_atom": 14.1, "magnetic_order": "none", "dimensions_of_bonding": 3, "is_polar": false, "nearest_neighbours_Å": {"Pd–H": 1.69, "Na–H": 2.37}, "neighbours": {"Na": "5 H (1 at 2.37 and 4 at 2.51 Å) [NaH₅ square pyramid]", "Pd": "2 H at 1.69 Å (180° apart)", "H": "1 Pd at 1.69 Å and 5 Na (1 at 2.37 and 4 at 2.51 Å)"}, "shortest_distances_of_other_pairs_Å": {"Na–Pd": 2.96, "Na–Na": 3.15, "Pd–Pd": 3.54}, "lowest_mixture_of_other_formulas": [{"formula": "Na3Pd2H2", "space_group": "Pbcm", "share_of_atoms": 0.467, "formation_energy_eV_per_atom": -0.258, "structure_is_from": "Alexandria"}, {"formula": "Na2PdH3", "space_group": "Immm", "share_of_atoms": 0.4, "formation_energy_eV_per_atom": -0.31, "structure_is_from": "Alexandria"}, {"formula": "NaH", "space_group": "Fm-3m", "share_of_atoms": 0.133, "formation_energy_eV_per_atom": -0.288, "structure_is_from": "the Materials Project"}], "energy_above_that_mixture_meV_per_atom": -37}, "structure": {"cell": {"a": 3.541, "c": 11.252}, "sites": [["Na", "4e", 0, 0, 0.3602], ["Pd", "2a", 0, 0, 0], ["H", "4e", 0, 0, 0.1498]], "relaxed_in": "r²SCAN", "before_relaxation": {"source": "a calculated one from the Materials Project", "space_group": "I4/mmm", "cell": {"a": 3.526, "c": 11.254}, "sites": [["Na", "4e", 0, 0, 0.3597], ["Pd", "2a", 0, 0, 0], ["H", "4e", 0, 0, 0.1499]]}}, "notes_on_the_results": {"notes": ["Through its 5 H, Na shares edges with 8 Na, and corners with 4 Na (Na–H–Na 175°). That count leaves out Pd.", "The relaxed crystal is itself among the listed phases, one from the Materials Project, and the Materials Project or the COD lists a sample in its space group.", "No moments survive from a start with parallel spins.", "It has no gap, as the valence and conduction bands overlap, by at least 0.31 eV."]}, "run_times": {"relaxation_and_ground_state": ["r²SCAN single point, 5 runs (5 atoms): from 5 s (512 k-points) to 6 s (512 k-points, spin-polarised, light settings) on 4 vCPUs (AMD EPYC), summing to 28 s.", "r²SCAN relaxation (5 atoms, 243 k-points, 7 steps): 8 s on 4 vCPUs (AMD EPYC).", "r²SCAN single point with band energies, 2 runs (5 atoms, 800 k-points): 5 s (bands at 11 k-points) and 9 s (bands at 283 k-points) on 4 vCPUs (AMD EPYC).", "r²SCAN single point with band energies (5 atoms, 800 k-points, bands at 847 k-points): 7 s on 16 vCPUs (AMD EPYC).", "Together these used 5.2 vCPU-minutes."]}}